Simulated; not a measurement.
{"formula": "Sr2PtRuO6", "space_group": "C2/m", "property": "band gap", "method": {"name": "HSE06, without phonons or spin–orbit coupling", "program": "dft", "known_error": "In our one test on a magnet of a 4d or 5d metal HSE06's gap was about 2 eV wider than the measured one, and in 44 magnetic insulators of 3d metals it missed by 0.7 eV on average."}, "notes": ["The least direct gap is taken within one spin.", "HSE06 with spin–orbit coupling isn't set up here for magnets.", "Spin–orbit coupling, which is left out, may change this gap.", "Coordinates of k are in the reciprocal axes of the conventional cell.", "The remaining notes are on the crystal's structure and ground state.", "Without a U, r²SCAN can turn an insulating oxide or halide with moments into a metal.", "The magnetic orders were compared without spin–orbit coupling, which is strong on Ru, and can change which is lowest.", "r²SCAN can give a metal moments that are too large, or that the real one lacks, and can choose the wrong order."], "caution": "Some of these results are doubtful; see the notes after them.", "structure": {"cell": {"a": 10.792, "b": 5.365, "c": 4.941, "beta": 108.81}, "sites": [["Sr", "4i", 0.2308, 0, 0.7129], ["Pt", "2a", 0, 0, 0], ["Ru", "2d", 0, 0.5, 0.5], ["O", "4i", 0.3267, 0, 0.2339], ["O", "8j", 0.0708, 0.2475, 0.2984]], "relaxed_in": "r²SCAN", "starting_structure": "a calculated one from the Alexandria database"}, "values": {"band_gap_eV": 1.1, "gap_type": "indirect", "valence_top_at": "zone-boundary point k = (0.5, 0.5, −0.5)", "conduction_bottom_at": "zone-boundary point k = (0, 0, 0.5)", "least_direct_gap_eV": 1.4, "least_direct_gap_at": "zone-boundary point k = (0, 0, 0.5)", "band_gap_with_spin_orbit_eV": null}, "ground_state": {"method": "r²SCAN", "program": "dft", "energy_above_hull_meV_per_atom": 57, "band_gap_eV": 0.0, "band_gap_with_spin_orbit_eV": 0.0, "magnetic_order": "ferrimagnetic", "kind_of_order_is_decided_in_this_method": false}, "notes_on_the_results": {"notes": ["Both edges belong to the majority spin.", "HSE06 can hold up moments and open a false gap in a compound of a 4d or 5d metal that is really a metal, as many ruthenates and molybdates are.", "The structure was relaxed as a metal's, since r²SCAN leaves it no gap.", "The remaining notes are on the crystal's structure and ground state.", "The magnetic order is undecided, since the lowest states are too close to rank with confidence."]}, "run_times": {"this_property": ["HSE06 single point with band energies (10 atoms, 135 k-points, bands at 11 k-points, spin-polarised): 66 s on 16 vCPUs (AMD EPYC)."]}}